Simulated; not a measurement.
{"formula": "Rh6PdPt2", "space_group": "P4_2/mnm", "property": "plasma frequency and Fermi velocity", "method": {"name": "r²SCAN", "program": "The DFT code and BoltzTraP2 26.3.1", "known_error": "In our tests on 28 metals, its plasma frequencies missed the measured ones by 13% in the median and were mostly too high, most of all in the magnets Fe and FeSn, at 1.7 and 2.6 times the measured."}, "notes": ["BoltzTraP2 interpolated the bands from 9537 irreducible k-points. The sums over the Fermi surface are at 300 K, without spin–orbit coupling. The plasma frequency is Drude's, unscreened. All electrons are taken to have one mean free path λ, which isn't calculated. Correlations that make electrons heavier are left out.", "These are the figures of the magnetic order that is given, and can change much with that order."], "caution": "Some of these results are doubtful; see the notes after them.", "structure": {"cell": {"a": 8.154, "c": 3.845}, "sites": [["Rh", "4f", 0.3306, 0.3306, 0], ["Rh", "8i", 0.0014, 0.3381, 0], ["Pd", "2a", 0, 0, 0], ["Pt", "4g", 0.3315, 0.6685, 0]], "relaxed_in": "r²SCAN", "starting_structure": "a calculated one from the Alexandria database"}, "values": {"plasma_frequency_eV": 5.97, "rms_fermi_velocity_1e5_m_per_s": 3.5, "resistivity_times_mean_free_path_1e-16_ohm_m2": 5.31, "lowest_plasma_frequency_eV": 5.93, "highest_plasma_frequency_eV": 6.05, "resistivity_times_mean_free_path_along_best_axis_1e-16_ohm_m2": 5.16, "resistivity_times_mean_free_path_along_worst_axis_1e-16_ohm_m2": 5.39, "spin_polarisation_of_current_percent": -1}, "ground_state": {"method": "r²SCAN", "program": "dft", "energy_above_hull_meV_per_atom": 29, "magnetic_order": "ferromagnetic", "kind_of_order_is_decided_in_this_method": false}, "notes_on_the_results": {"notes": ["The plasma frequency is 5.93 eV in the ab plane and 6.05 along c, with a root mean square of 5.97.", "The resistivity times λ is 5.39 × 10⁻¹⁶ Ω m² in the ab plane and 5.16 along c, with a harmonic mean of 5.31.", "The mean plasma frequency is 4.21 eV for the majority spin and 4.24 eV for the minority spin, which add in squares. In these sums the two spins have 0.86 and 0.72 states per eV and atom, with root-mean-square velocities of 3.34 and 3.69 × 10⁵ m/s. With one relaxation time, the current's spin polarisation is 1%, in favour of the minority spin.", "These figures aren't quite converged: between the two densest k-meshes that were used, the lowest, the middle and the highest plasma frequency differ by 0.19, 0.19 and 0.21 eV, and their root mean square by 3%.", "The remaining notes are on the crystal's structure and ground state.", "The magnetic order is undecided, since the lowest states are too close to rank with confidence. DFT often gives a metal weak moments that the real one lacks, so this one's may not be real."]}, "run_times": {"this_property": ["r²SCAN single point with band energies, 75 runs (18 atoms, 350 k-points, spin-polarised): from 41 s (bands at 160 k-points) to 5.4 min (bands at 258 k-points) on 16 vCPUs, summing to 2.3 h.", "BoltzTraP2, band interpolation and Boltzmann transport, 5 runs (18 atoms): from 11 s (41 bands, 224 irreducible k-points) to 27 s (41 bands, 1,375 irreducible k-points) on 4 vCPUs (AMD EPYC), summing to 82 s.", "BoltzTraP2, band interpolation and Boltzmann transport, 2 runs (18 atoms, 41 bands): 95 s (3,588 irreducible k-points) and 14 min (9,537 irreducible k-points) on 32 vCPUs (AMD EPYC).", "Together these used 45 vCPU-hours."]}}